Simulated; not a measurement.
{"formula": "AgPtRhO4", "space_group": "Imma", "property": "band gap", "method": {"name": "HSE06, without phonons or spin–orbit coupling, but for the values that name the coupling", "program": "dft"}, "notes": ["HSE06's band edges were sought on its k-mesh, at points where the ground state's bands lie at or near their edges, and where its own levels pointed to a narrower gap. So a place that symmetry doesn't fix is usually taken from those bands, and is only rough.", "The change that spin–orbit coupling makes to the gap is from HSE06 made self-consistent with it.", "Coordinates of k are in the reciprocal axes of the conventional cell."], "structure": {"cell": {"a": 6.247, "b": 6.327, "c": 8.885}, "sites": [["Ag", "4e", 0, 0.25, 0.6314], ["Pt", "4a", 0, 0, 0], ["Rh", "4c", 0.25, 0.25, 0.25], ["O", "8h", 0, 0.0425, 0.2275], ["O", "8i", 0.2063, 0.25, 0.02]], "relaxed_in": "r²SCAN", "starting_structure": "a calculated one from the Alexandria database"}, "values": {"band_gap_eV": 2.23, "gap_type": "indirect", "valence_top_at": "near k = (0, 0.67, 0)", "conduction_bottom_at": "zone-boundary point k = (0, 0, 1)", "least_direct_gap_eV": 2.38, "least_direct_gap_at": "near k = (0.4, 0.4, 0)", "band_gap_with_spin_orbit_eV": 2.3, "least_direct_gap_with_spin_orbit_eV": 2.44}, "ground_state": {"method": "r²SCAN", "program": "dft", "energy_above_hull_meV_per_atom": 41, "band_gap_eV": 0.99, "band_gap_with_spin_orbit_eV": 1.04, "magnetic_order": "none"}, "notes_on_the_results": {"on_the_method": {"known_error": "In our tests on 13 compounds of Ru, Rh or Os without moments, to which it gave under 2.3 eV, HSE06's gap was always wider than the measured one, by 0.35 eV on average."}}, "run_times": {"this_property": ["HSE06 single point with band energies, 2 runs (14 atoms): 23 s (3×3×3 k-mesh, bands at 3 k-points) and 39 s (108 k-points, bands at 5 k-points) on 16 vCPUs (AMD EPYC).", "HSE06+SOC single point with band energies (14 atoms, 3×3×3 k-mesh, bands at 3 k-points): 2.0 min on 16 vCPUs (AMD EPYC).", "Together these used 49 vCPU-minutes."]}}